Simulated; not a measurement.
{"material": "amorphous MgAl₂O₄", "defect": "holes trapped by the film itself, singly and as a closed-shell pair", "method": "These results are calculated by density functional theory, in the hybrid HSE06 unless a key names another functional. The film is modelled by 6 periodic cells, with no surface, which were chosen from 8 for a low energy and a wide gap. First the learned potential PET-MAD-S 1.6 quenched them from the melt at about 60 K/ps, with springs to keep hot anions from pairing. r²SCAN then aged each by keeping whichever of over 100 local disturbances lowered it, and r²SCAN+rVV10 relaxed it to zero stress. Plain r²SCAN then relaxed its atoms once more. Each site is one cell, with the deepest trap that was found in it at each charge. A pair can lie elsewhere than a single carrier, or switch several bonds, so U needn't be one trap's. Our plane-wave PAW DFT code relaxed each charge at fixed volume and spin, first in r²SCAN (500 eV) from distorted starts and from the neighbouring charges' structures, and then in HSE06 (450 eV) from the best of those, at the k-point (¼, ¼, ¼), with Γ too for the band edges. Spin–orbit coupling and zero-point motion are left out. Charged cells have Kumagai and Oba's correction, and vertical levels that of Gake et al., both in our own code, with the film's dielectric constants from perturbation theory in r²SCAN, at Γ in one to three of its cells.", "known_error": "In our tests, mostly on vacancies, H and main-group guests in oxides and nitrides, a site's thermodynamic level in HSE06 moved by 0.05 eV in VASP at the same structures (root mean square), by 0.2 in a cell four times as large, and by 0.2 with 60% more starts, which moved a mean of six sites by 0.1. Most hardly moved, and a few by 1 eV or more. Those starts moved HSE06's vertical levels by 0.4 eV, and formation energies in both HSE06 and r²SCAN by 0.2, apart from two sites in Si₃N₄. Where we compared them, HSE06's gaps of such cells lay from about 1.5 eV under measured ones (SiO₂ and AlN) to about 1 over (Nb₂O₅), so whether a level near an edge is in a real film's gap isn't settled.", "check_against_measurements": "In HSE06, eleven vertical levels in amorphous oxides were 0.9 eV from measured absorption, photoemission and detrapping energies (root mean square), which misses our bar of 0.6, though an absorption also has the attraction that these leave out. The error in a change was 1.2 eV, against 2.1 for predicting none. HSE06's thermodynamic levels in two silicate glasses failed against redox potentials in melts: under 80% of pairs were in order, and changes were worse than predicting none. A melt compensates each charge and these cells don't, and the errors follow the defect's charge, by about 1 eV for each unit.", "definitions": "A level is the Fermi level at which two relaxed charges are equal in energy, whatever barrier lies between them. A vertical level keeps the atoms of its first charge, and has no attraction between electron and hole. Each method's edges are its own highest filled and lowest empty levels of the same cell with nothing added. They can be tail states, and they and the film's own traps can lie on the miscoordinated atoms that a fast quench leaves. U is the level at which a charge gains an electron less that at which it loses one. A carrier counts as spread if under about half of it lies in a sphere of 15 atoms' volume. So small a cell can't hold a shallow, hydrogen-like state. A state with no unpaired electron is spin-restricted. Each method has its own state of each charge, which is the lowest that it found, except that one with a spread carrier has to be 0.7 eV lower to count. Charges that weren't tried can be lower, as the film itself can trap further carriers. A bond is any contact within 0.45 Å of the covalent radii's sum that no third atom bridges at over 80°. An atom's spin or share is that in its Voronoi cell.", "charges_tried": ["+2", "+1", "0"], "site": "1 of 6", "the_host_cells_atoms_by_number_of_bonds_in_r2scan": {"Al": {"4": 15, "5": 14, "6": 1}, "Mg": {"4": 8, "5": 6, "6": 1}, "O": {"2": 1, "3": 34, "4": 25}}, "structure_before_relaxing_made_from_the_r2scan_host": {"lattice_angstrom": [[10.447, 0.019, -0.04], [0.021, 10.266, 0.181], [-0.04, 0.179, 10.483]], "positions_angstrom": {"Al1": [1.26, 9.81, 3.85], "Al2": [0.5, 5.47, 6.06], "Al3": [0.88, 9.59, 0.73], "Al4": [9.5, 1.02, 5.87], "Al5": [7.28, 7.59, 9.92], "Al6": [8.82, 6.41, 8.09], "Al7": [5.81, 3.59, 3.94], "Al8": [3.01, 1.25, 1.59], "Al9": [2.69, 9.31, 6.82], "Al10": [2.61, 4.46, 4.42], "Al11": [8.78, 2.96, 1.05], "Al12": [8.59, 1.31, 3.38], "Al13": [6.08, 1.05, 8.55], "Al14": [-0.02, 8.35, 6.32], "Al15": [10.11, 1.51, 8.99], "Al16": [6.67, 5.59, 6.21], "Al17": [2.53, 4.34, 1.5], "Al18": [4.44, 6.99, 9.82], "Al19": [10.18, 4.74, 2.85], "Al20": [4.85, 5.85, 2.76], "Al21": [2.59, 7.57, 1.63], "Al22": [6.97, 7.8, 2.28], "Al23": [10.04, 7.88, 3.13], "Al24": [8.16, 9.79, 7.99], "Al25": [4.93, 3.29, 6.98], "Al26": [8.31, 9.95, 0.69], "Al27": [6.52, 5.01, 0.51], "Al28": [3.02, 1.26, 8.93], "Al29": [1.56, 2.87, 6.96], "Al30": [5.95, 0.3, 2.87], "Mg31": [8.68, 3.75, 5.47], "Mg32": [3.55, 6.3, 6.71], "Mg33": [9.9, 6.55, 0.6], "Mg34": [7.75, 8.5, 5.01], "Mg35": [5.0, 9.57, 0.45], "Mg36": [0.29, 4.43, 9.39], "Mg37": [1.4, 7.34, 9.02], "Mg38": [5.56, 8.5, 7.25], "Mg39": [3.33, 4.59, 9.17], "Mg40": [4.09, 8.54, 4.29], "Mg41": [5.49, 2.54, 1.22], "Mg42": [0.75, 2.35, 4.04], "Mg43": [7.63, 3.83, 8.84], "Mg44": [6.4, 1.0, 5.35], "Mg45": [3.48, 1.31, 4.71], "O46": [8.1, 4.94, 7.19], "O47": [8.33, 7.61, 3.38], "O48": [6.29, 2.11, 3.04], "O49": [1.29, 7.9, 0.38], "O50": [3.16, 6.56, 8.63], "O51": [5.9, 4.55, 2.19], "O52": [6.51, 10.25, 7.29], "O53": [3.9, 7.97, 0.52], "O54": [0.26, 6.43, 2.46], "O55": [2.41, 2.96, 5.32], "O56": [3.41, 2.98, 7.92], "O57": [8.26, 8.09, 8.47], "O58": [1.31, 1.8, 8.44], "O59": [5.7, 8.05, 9.17], "O60": [10.15, 0.65, 4.17], "O61": [3.54, 2.92, 1.36], "O62": [8.13, 1.91, 5.16], "O63": [8.53, 8.11, 0.65], "O64": [0.98, 4.48, 7.48], "O65": [10.07, 4.85, 4.65], "O66": [2.24, 0.46, 0.18], "O67": [4.96, 10.26, 4.51], "O68": [8.47, 1.17, 1.51], "O69": [6.98, 4.56, 4.82], "O70": [6.47, 6.74, 0.97], "O71": [3.47, 0.06, 7.75], "O72": [7.61, 5.84, 9.54], "O73": [6.65, 9.45, 1.67], "O74": [9.95, 10.44, 10.28], "O75": [6.72, 7.32, 6.18], "O76": [9.02, 9.45, 6.33], "O77": [9.4, 4.67, 1.2], "O78": [1.54, 4.07, 2.99], "O79": [4.29, 4.69, 4.03], "O80": [7.11, 3.31, 0.3], "O81": [9.12, 1.01, 7.67], "O82": [9.45, 2.94, 2.91], "O83": [1.84, 4.65, 10.42], "O84": [4.72, 1.17, 9.65], "O85": [0.08, 2.43, 6.05], "O86": [3.9, 8.13, 6.25], "O87": [7.34, 0.18, 9.45], "O88": [1.24, 8.59, 7.5], "O89": [9.44, 2.98, 9.72], "O90": [2.2, 10.16, 5.4], "O91": [4.61, 0.6, 1.73], "O92": [6.28, 2.67, 7.94], "O93": [7.46, 10.18, 4.02], "O94": [10.21, 6.29, 9.2], "O95": [5.47, 7.4, 3.31], "O96": [2.14, 5.79, 5.45], "O97": [2.59, 8.63, 3.02], "O98": [5.09, 2.52, 5.4], "O99": [3.23, 5.92, 1.98], "O100": [0.41, 8.31, 4.65], "O101": [2.06, 1.15, 3.04], "O102": [4.9, 5.28, 10.12], "O103": [0.18, 9.35, 2.34], "O104": [5.09, 5.05, 6.88], "O105": [9.89, 6.76, 6.63]}}, "gap_in_hse06_ev": 5.34, "gap_in_r2scan_ev": 4.27, "levels": [{"charges": "+2/+1", "above_valence_edge_in_hse06_ev": 0.67, "below_conduction_edge_in_hse06_ev": 4.67, "above_valence_edge_in_r2scan_ev": -0.36}, {"charges": "+1/0", "above_valence_edge_in_hse06_ev": 0.77, "below_conduction_edge_in_hse06_ev": 4.57, "above_valence_edge_in_r2scan_ev": -0.01}, {"charges": "+2/0", "above_valence_edge_in_hse06_ev": 0.72, "below_conduction_edge_in_hse06_ev": 4.62, "above_valence_edge_in_r2scan_ev": -0.19}], "vertical_levels": [{"from_charge": "+2", "to_charge": "+1", "above_valence_edge_in_hse06_ev": 5.33, "below_conduction_edge_in_hse06_ev": 0.01}, {"from_charge": "+1", "to_charge": "0", "above_valence_edge_in_hse06_ev": 2.83, "below_conduction_edge_in_hse06_ev": 2.51}], "u_by_charge_in_hse06_ev": {"+1": 0.1}, "states_in_hse06": [{"charge": "+2", "unpaired_electrons": 0, "carriers": "bound", "lowest_of_the_charges_tried_at_fermi_levels": "below 0.67 eV", "correction_included_in_hse06_ev": 0.91, "new_bonds_between_anions": ["O85–O90 at 1.46 Å"], "trapped_pairs": [{"what": "two holes, in a new bond", "mainly_on": [{"atom": "O85", "bonds": "O at 1.46, Al at 1.95, Al at 2.03 Å"}, {"atom": "O90", "bonds": "O at 1.46, Al at 1.84, Mg at 2.14, Al at 2.18 Å"}]}], "other_minima": [{"uncorrected_energy_over_this_in_hse06_ev": 0.58, "unpaired_electrons": 0}], "unpaired_electrons_tried_in_either_method": [0], "starts": {"HSE06": 2, "r²SCAN": 16}, "largest_force_ev_per_angstrom": 0.022, "relaxed_positions_of_atoms_that_moved_over_0.15_angstrom": {"Al2": [0.41, 5.26, 6.06], "Al4": [9.64, 0.81, 5.84], "Al9": [2.61, 9.24, 6.95], "Al14": [-0.05, 8.2, 6.32], "Al28": [2.97, 1.04, 9.14], "Al29": [1.79, 2.68, 7.02], "Mg31": [8.47, 3.86, 5.52], "Mg36": [0.35, 4.29, 9.27], "Mg42": [0.82, 2.35, 3.72], "Mg44": [6.5, 1.11, 5.36], "O55": [2.21, 2.89, 5.22], "O56": [3.4, 3.11, 7.76], "O58": [1.4, 1.87, 8.68], "O62": [8.4, 1.97, 5.23], "O64": [0.58, 3.97, 7.27], "O65": [10.03, 4.61, 4.64], "O66": [2.27, 0.33, 0.29], "O71": [3.39, -0.09, 7.91], "O75": [6.6, 7.43, 6.16], "O77": [9.14, 4.71, 1.27], "O81": [9.26, 1.02, 7.62], "O82": [9.54, 2.87, 2.76], "O85": [1.08, 0.89, 6.36], "O88": [1.19, 8.42, 7.51], "O90": [2.02, 10.43, 5.67], "O96": [2.05, 5.65, 5.58], "O101": [2.17, 1.04, 3.08], "O105": [9.85, 6.61, 6.58]}}, {"charge": "+1", "unpaired_electrons": 1, "carriers": "bound", "lowest_of_the_charges_tried_at_fermi_levels": "above 0.67 eV and below 0.77 eV", "correction_included_in_hse06_ev": 0.22, "atoms_with_most_spin": [{"atom": "O85", "spin": 0.8, "bonds": "Al at 1.79, Al at 1.83 Å"}], "other_minima": [{"uncorrected_energy_over_this_in_hse06_ev": 0.23, "unpaired_electrons": 1}, {"uncorrected_energy_over_this_in_hse06_ev": 0.5, "unpaired_electrons": 1}], "unpaired_electrons_tried_in_either_method": [1], "starts": {"HSE06": 7, "r²SCAN": 11}, "largest_force_ev_per_angstrom": 0.025, "relaxed_positions_of_atoms_that_moved_over_0.15_angstrom": {"Al2": [0.41, 5.35, 6.05], "Al28": [2.93, 1.06, 9.06], "Al29": [1.76, 2.77, 7.04], "Mg31": [8.49, 3.88, 5.5], "Mg36": [0.32, 4.33, 9.27], "Mg42": [0.84, 2.33, 3.72], "O55": [2.23, 2.88, 5.23], "O56": [3.37, 3.19, 7.79], "O58": [1.35, 1.95, 8.71], "O62": [8.35, 2.0, 5.23], "O64": [0.62, 4.12, 7.3], "O65": [10.03, 4.67, 4.64], "O71": [3.28, 0.2, 7.62], "O77": [9.12, 4.72, 1.29], "O82": [9.55, 2.88, 2.77], "O84": [4.66, 1.06, 9.57], "O85": [0.78, 1.33, 6.47], "O90": [2.4, 9.95, 5.21], "O91": [4.73, 0.69, 1.69], "O93": [7.56, 10.29, 4.07], "O96": [2.07, 5.68, 5.55]}}, {"charge": "0", "unpaired_electrons": 0, "lowest_of_the_charges_tried_at_fermi_levels": "above 0.77 eV", "unpaired_electrons_tried_in_either_method": [0], "starts": {"HSE06": 2, "r²SCAN": 5}, "largest_force_ev_per_angstrom": 0.032}]}